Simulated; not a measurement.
{"formula": "TeO3", "space_group": "R-3c", "property": "point defect", "of": {"defect": "Cl on O's site"}, "method": {"name": "r²SCAN supercell at one k-point, searched from several starting structures in PBEsol, corrected for its size, and set against HSE06's band edges", "program": "VASP 6.6.1, with our DFT code for the band edges and the permittivity, and pydefect 0.10.1 for the correction", "known_error": "Twenty donors' levels were 0.15 eV from measured ones on average, but the seven deeper than 0.1 eV were 0.4 off and the worst 1.4; formation energies were 0.5 eV off for Schottky and Frenkel pairs, nearly all in halides, and a like calculation of neutral oxygen vacancies was 0.8 eV off."}, "notes": ["Charges from +1 to −1 were calculated, in a supercell of 64 atoms whose images lie 9.9 Å apart. There, at one mean-value k-point, away from Γ, VASP relaxed seven defect structures with PBEsol, and then, with r²SCAN, the best at each charge that the defect held. A relaxation stops, often at its first step in the second functional, once it is predicted to gain under 4 meV more in the first or 8 meV in the second, and that gain is counted. One that runs out of steps may have up to 50 meV left. The size correction (after Kumagai and Oba) uses a static permittivity of 11.6 to 14.7 by axis.", "A DX centre isn't ruled out, since the search has missed that deep state of charge −1 in other such donors. Only the nearest neighbours are listed, so longer bonds may be left out. HSE06 often makes so wide a gap too narrow, by a few tenths of an eV or, in the widest, by over 2 eV, so levels may lie further from one edge or both than is given, and one just inside the true gap may be missed. The edges' error also passes into the formation energies of charged states, and of those with a shallow or localised carrier.", "The remaining notes are on the crystal's structure and ground state.", "The gap in r²SCAN is typically 20 to 30% too narrow, by our tests."], "caution": "Some of these results are doubtful; see the notes after them.", "structure": {"cell": {"a": 4.945, "c": 13.079}, "sites": [["Te", "6b", 0, 0, 0], ["O", "18e", 0.3644, 0, 0.25]], "relaxed_in": "r²SCAN", "starting_structure": "a measured one from the Crystallography Open Database"}, "values": {"host_band_gap_eV": 2.93, "stable_charges": [1, 0], "transition_levels": [{"charges": "+1/0", "above_valence_band_eV": 2.88, "below_conduction_band_eV": 0.05, "kind": "shallow donor"}], "formation_energy_with_fermi_level_at_valence_band_top_eV": {"+1": 1.06, "0": 3.95}, "formation_energy_with_fermi_level_in_mid_gap_eV": 2.53, "growth_for_these_energies": {"chemical_potentials_from_elements_at_0_K_eV": {"Cl": -1.2, "O": -0.45}, "in_equilibrium_with": ["Cl₂ gas at 1000 K and 1 bar", "solid Te₂O₅ from the Materials Project"]}}, "ground_state": {"method": "r²SCAN", "program": "our DFT code", "energy_above_hull_meV_per_atom": 0, "magnetic_order": "none"}, "notes_on_the_results": {"notes": ["Aligned by the mean electrostatic potential, HSE06's valence-band top lies 0.90 eV below r²SCAN's, and its conduction-band bottom 0.14 eV above r²SCAN's, whose gap is 1.90 eV with the supercell's settings. These values leave out spin–orbit coupling, which hardly changes the ground state's gap. Unless it is said below, a deep level stays put while those edges move, so its depth changes by that edge's shift.", "The level (+1/0) is shallow: no deeper state of its electron was found by a search that began in PBEsol, and a hydrogen-like model with a calculated band mass of 0.53 free-electron masses binds it by roughly 0.045 eV.", "At a charge of +1, it has 2 Te at 2.35 Å and 8 O at 2.68 to 2.81 Å, where O had 2 Te at 1.92 Å and 6 O at 2.69 to 2.84 Å, and lies 0.5 Å off the site.", "By these energies the crystal can't form from O₂ at 1000 K and 1 bar (−1.10 eV for O), so the growth that needs the least of that gas is taken, whether or not it is the best."]}, "run_times": {"this_property": ["Our DFT code, r²SCAN single point (8 atoms, 100 k-points): 5 s on 4 vCPUs (AMD EPYC).", "Our DFT code, HSE06 single point with band energies (8 atoms, 100 k-points, bands at 2 k-points): 22 s on 16 vCPUs (AMD EPYC).", "Our DFT code, r²SCAN single point with band energies (8 atoms, 6×6×6 k-mesh, bands at 4 k-points): 5 s on 4 vCPUs (AMD EPYC).", "Our DFT code, r²SCAN DFPT Γ-point phonons, permittivity and Born charges with their ground state (8 atoms, 196 k-points, 196-point k-mesh for the density and further k-points of its own for the field's response): 22 s on 16 vCPUs (AMD EPYC).", "pydefect, finite-size charge corrections, 6 runs: 2 to 3 s each on 4 vCPUs (AMD EPYC), summing to 13 s.", "Its runs, timed or not, include those on the perfect crystal, and any on an element, but not those behind its hull of competing phases."]}}